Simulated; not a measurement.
{"title": "HF replacing Br on (*Ge)₂(*GeBr)GeBr, on Ge(100)-(2×1), with one Br on each dimer atom", "sort": "exchange of an end group", "process": "chemical etching, by neutral molecules or atoms in a vacuum, with no ions, light or solvent", "equation": "(*Ge)₂(*GeBr)GeBr + HF(g) → (*Ge)₂(*GeBr)GeF + HBr(g)", "notation": "A star marks an atom that is bound to the rest of the solid, a dot a dangling bond, and (g) one molecule or atom in the gas.", "surface": "Ge(100)-(2×1), with one Br on each dimer atom. It was made from the H-ended face, with Br in place of each H.", "molecules": ["HF, hydrogen fluoride"], "series": [{"series": "A molecule breaks one of a surface atom's bonds (the proton's relay: none; the surface: Ge(100)-(2×1), with one Br on each dimer atom; the site: 1; the bond: to Br; the atom's end groups: Br; the atom's bonds to the solid: 3)", "what_changes": "the etchant", "here": "HF"}, {"series": "A molecule breaks one of a surface atom's bonds (the etchant: HF; the proton's relay: none; the atom's end groups: Br; the atom's bonds to the solid: 3; the kind of bond: an end group's)", "what_changes": "the surface and its site", "here": "Ge(100)-(2×1), with one Br on each dimer atom; site 1; (*Ge)₂(*GeBr)GeBr; bond to Br"}], "method": {"slab": "The slab was cut from the bulk crystal, with 7 atomic layers and an H-capped back. The lowest 2 layers and their H are held. For this record DFT relaxed all but the 32 held atoms of the slab's 80 (Ge₅₆H₁₆Br₈), in a periodic cell of 11.31 by 11.31 Å at 90° (1.28 nm²) that is 27.5 Å high. The cell's sides and the held atoms' places were set beforehand, with our DFT code, another plane-wave PAW code.", "dft": "Plane-wave PAW DFT in VASP 6.6.1, with a cutoff of 500 eV, a 2×2 mesh of k-points shifted from Γ by 0.5 and 0.5 of a step, Gaussian smearing of 0.01 eV and a dipole correction. Each gas is one molecule in a box, at the same cutoff. The PAW datasets are VASP's Br_GW, F_GW_new, Ge_GW, Ge_d and H_GW, whose projectors are applied in real space on slabs. Of an element's two, the one with the d shell as valence is for its atoms in the bonds that the search named, those that leave, those bound to N, O or F before the step, and a gas's. Structures were converged on r²SCAN+rVV10's own forces, to 0.045 eV/Å unless a doubt says otherwise, by our optimiser, in which a learned potential only chooses the next point. A few later relaxations took BFGS steps instead. Each energy is then a single point from a fresh start, with its total moment held at a whole number. Where a closed shell on a slab had orbitals that polarise easily, or a narrow gap, a start with opposed moments was tried too, and a triplet if that won, if the gap was narrow or, in r²SCAN+rVV10, if one atom had filled and empty levels close together. A molecule with a small gap was tried at other total moments. Other methods began from r²SCAN+rVV10's moments, and on a slab kept an open shell's total. The lowest state is given, and that search can miss a lower one. The values in HSE06-D3(BJ), rev-vdW-DF2 and RPBE are such single points on r²SCAN+rVV10's structures, and not those methods' own minima or saddles. RPBE has no dispersion term, so can put a state that dispersion binds, as it does a large adsorbed molecule, far too high. Short launches in RPBE start each run, seed its spins, and print the charges of r²SCAN+rVV10's orbitals, which they then hold still. Their energies and forces, of which VASP can warn, aren't used. HSE06's exact exchange is on VASP's coarser grid (PRECFOCK = Fast), which by an estimate puts about 1% of such cases off by 0.02 to 0.05 eV, or over 10% of a small value.", "search": "Paths were searched with the potential PET-MAD (PET-MAD-S 1.6, learned from r²SCAN without spin), with D3(BJ) added. From 1 choice of reacting atoms it relaxed 102 poses with the bonds half made, tried to climb from 8 of them to saddles, and drove the bonds from 10 other starts, and found 18 paths, repeats included. 3 of the lowest paths were then tried in DFT. The record gives one that runs downhill from the gas if there is one, and otherwise the lowest, preferring those without side reactions. Each saddle has a negative curvature in DFT, and was followed down on both sides. A lower path, or another reaction altogether, may exist. Any barrier between the gas and the path's start wasn't searched for in DFT. Beside those counts, a second search from 27 new starts, with another learned potential, offered DFT one further path. The lowest product was also sought by a second search, from new starts. DFT also relaxed an adsorbed form that was built from a like step's. That gave the adsorbed complex.", "clusters": "A value “on a cluster” is the slab's in HSE06-D3(BJ), plus the named method's less HSE06-D3(BJ)'s on H10BrFGe4, which is cut from each structure around the reacting atoms, with H on its 9 cut bonds. A gas is its own cluster. Those runs are PySCF's, all-electron and scalar-relativistic (X2C), with density fitting and no counterpoise correction. The functionals are in x2c-TZVPPall with added diffuse functions, and the VV10 and rVV10 terms are evaluated on densities that were converged without them. CCSD(T) is on restricted Hartree–Fock orbitals in x2c-TZVPPall, with a frozen core, and without the empty natural orbitals that MP2 and HSE06 hardly fill. MP2 adds those orbitals and the step to x2c-QZVPPall with diffuse functions, without extrapolating. Whatever the cluster leaves out, such as most of a molecule's binding by dispersion, stays the hybrid's. As a test of the cut, the change from r²SCAN+rVV10 to HSE06-D3(BJ) in the reaction energy differs by 0.07 eV between cluster and slab, or 15% of that value. In six steps of deposition, ωB97M-V's values on a cluster lay a mean 0.07 eV (6%) from its values on the whole slab in our DFT code, mostly binding more, and 0.19 eV (25%) for one adsorption.", "zero_point_terms": "They are harmonic, from the vibrations of 7 atoms at and around the reacting bonds, with all the others held. DFT's are from central differences of 0.03 Å, which soften the turning of an X–H, so that a free H₂'s or HF's reads up to about 200i cm⁻¹. "}, "known_errors": ["Where 17 saddles from the same search were set against experiments, mostly for small molecules on silicon and metals, r²SCAN+rVV10's energy from the gas was off by 0.38 eV on average (70% of their mean size), and too low in 16. Against seven measured activation energies of eliminations from silanes, halodisilanes and germanes in the gas, r²SCAN+rVV10 with zero-point terms was off by 0.18 eV on average (8%), and missed our mark on the changes between like reactions (0.28 eV off, or about 100% of their mean size). On those molecules ωB97M-V (7%) and CCSD(T) (5%) met our marks. The highest step of one atom's removal didn't predict the measured activation energies of eight whole etches of Si and SiO₂, and missed our mark. Three of those, all by halogens or their atoms, had a stage for which no path to a stable product was found, and the other five were off by 0.8 eV on average (about 80%). These checks, and any counts of repeated searches, are from calculations in our DFT code, another code. The quickest 26 of 28 steps that were searched afresh in both codes had the same sort of outcome, though in one a search found only a part of the path. Their r²SCAN+rVV10 barriers and other energies differed by a mean 0.018 eV (under 2%), and by at most 0.05 eV but for two reaction energies (0.13 and 0.28 eV), whose searches probably found different products. The other 2 weren't compared.", "In a random 44 steps with a whole barrier, a harder search from another seed moved that by a mean 0.04 eV (3%), and lowered no highest saddle by over 0.05 eV, but in two it found only a barrier 0.3 or 0.5 eV (5 or 48%) higher. Of eight with a partial or stray path, it lowered one by 1.05 eV (75% of those barriers' mean). Of 11 with no barrier, it gave a saddle in one. ", "Energies are electronic ones, extrapolated to no smearing, with no zero-point, thermal or entropy terms and no spin–orbit coupling. They hold for this slab and coverage, and the slab's size wasn't varied for this case."], "reacting_bonds": {"mechanism_searched": "The reacting Ge atom gains F, and the Br atom from which it parts gains H.", "site_and_mechanism": "directly", "bonds_to_form": ["Ge49–F81", "Br73–H82"], "bonds_to_break": ["F81–H82", "Ge49–Br73"]}, "outcome": "One saddle was found on the path.", "values": [{"quantity": "barrier", "definition": "The energy of the saddle less that of the adsorbed complex. The path itself starts 0.11 eV above the latter, and no barrier between those two was calculated.", "eV": {"r²SCAN+rVV10": 1.28, "CCSD(T) on a cluster": null, "HSE06-D3(BJ)": 1.41, "rev-vdW-DF2": 1.12, "RPBE": 1.04, "ωB97M-V on a cluster": null}, "agreement": "The slab's 3 methods with dispersion span 0.29 eV, or 23% of r²SCAN+rVV10's value.", "zero_point_term_to_add_eV": {"r²SCAN+rVV10": -0.11}}, {"quantity": "saddle's energy from the gas", "definition": "The energy of the saddle less that of the reactants apart. It's negative where the saddle lies below the gas's level.", "eV": {"r²SCAN+rVV10": 0.87, "CCSD(T) on a cluster": 1.3, "HSE06-D3(BJ)": 1.12, "rev-vdW-DF2": 0.8, "RPBE": 1.2, "ωB97M-V on a cluster": 1.15}, "agreement": "The slab's 3 methods with dispersion agree on the sign, and span 0.32 eV, or 37% of r²SCAN+rVV10's value. RPBE, without dispersion, has the same sign as r²SCAN+rVV10.", "zero_point_term_to_add_eV": {"r²SCAN+rVV10": -0.06}}, {"quantity": "reverse barrier", "definition": "The energy of the saddle less that of the path's end.", "eV": {"r²SCAN+rVV10": 0.59, "CCSD(T) on a cluster": 0.88, "HSE06-D3(BJ)": 0.66, "rev-vdW-DF2": 0.49, "RPBE": 0.99, "ωB97M-V on a cluster": 0.78}, "agreement": "The slab's 3 methods with dispersion span 0.17 eV, or 29% of r²SCAN+rVV10's value.", "zero_point_term_to_add_eV": {"r²SCAN+rVV10": -0.04}}, {"quantity": "largest rise", "definition": "Each method's own largest rise from one state to a later one, between the reactants and the products, among the states that it calculated. In r²SCAN+rVV10 it's from the adsorbed complex to the saddle.", "eV": {"r²SCAN+rVV10": 1.28, "CCSD(T) on a cluster": null, "HSE06-D3(BJ)": 1.41, "rev-vdW-DF2": 1.12, "RPBE": 1.2, "ωB97M-V on a cluster": null}, "agreement": "The slab's 3 methods with dispersion span 0.29 eV, or 23% of r²SCAN+rVV10's value.", "zero_point_term_to_add_eV": {"r²SCAN+rVV10": -0.11}}, {"quantity": "adsorption energy", "definition": "The energy of the adsorbed complex less that of the reactants apart. It's negative where the gas binds, before it reacts. Only places near the reacting sites were searched.", "eV": {"r²SCAN+rVV10": -0.41, "CCSD(T) on a cluster": null, "HSE06-D3(BJ)": -0.29, "rev-vdW-DF2": -0.32, "RPBE": 0.15, "ωB97M-V on a cluster": null}, "agreement": "The slab's 3 methods with dispersion agree on the sign, and span 0.12 eV, or 29% of r²SCAN+rVV10's value. RPBE, without dispersion, has the opposite sign to r²SCAN+rVV10.", "zero_point_term_to_add_eV": {"r²SCAN+rVV10": 0.05}}, {"quantity": "reaction energy", "definition": "The energy of the products apart less that of the reactants apart. It's negative where the step releases energy. The surface after was relaxed from this path's end, and may not be in its lowest form.", "eV": {"r²SCAN+rVV10": 0.51, "CCSD(T) on a cluster": 0.65, "HSE06-D3(BJ)": 0.73, "rev-vdW-DF2": 0.55, "RPBE": 0.27, "ωB97M-V on a cluster": 0.61}, "agreement": "The slab's 3 methods with dispersion agree on the sign, and span 0.22 eV, or 43% of r²SCAN+rVV10's value. RPBE, without dispersion, has the same sign as r²SCAN+rVV10.", "zero_point_term_to_add_eV": {"r²SCAN+rVV10": -0.05}}, {"quantity": "reaction energy before anything leaves", "definition": "The energy of the path's end less that of the reactants apart.", "eV": {"r²SCAN+rVV10": 0.29, "CCSD(T) on a cluster": 0.41, "HSE06-D3(BJ)": 0.46, "rev-vdW-DF2": 0.31, "RPBE": 0.21, "ωB97M-V on a cluster": 0.37}, "agreement": "The slab's 3 methods with dispersion agree on the sign, and span 0.17 eV, or 59% of r²SCAN+rVV10's value. RPBE, without dispersion, has the same sign as r²SCAN+rVV10.", "zero_point_term_to_add_eV": {"r²SCAN+rVV10": -0.03}}, {"quantity": "desorption energy of what leaves", "definition": "The energy of the products apart less that of the path's end. It includes the surface's relaxation afterwards, and no barrier to it was searched for.", "eV": {"r²SCAN+rVV10": 0.23, "CCSD(T) on a cluster": 0.24, "HSE06-D3(BJ)": 0.26, "rev-vdW-DF2": 0.24, "RPBE": 0.06, "ωB97M-V on a cluster": 0.24}, "agreement": "The slab's 3 methods with dispersion agree on the sign, and span 0.03 eV, or 13% of r²SCAN+rVV10's value. RPBE, without dispersion, has the same sign as r²SCAN+rVV10.", "zero_point_term_to_add_eV": {"r²SCAN+rVV10": -0.03}}], "rate_constants": {"about": "log₁₀ of rates in s⁻¹ over one saddle at one site, by harmonic transition-state theory. Each takes its method's energies, and r²SCAN+rVV10's quantum vibrations of the atoms that the zero-point terms cover, with those under 50 cm⁻¹ raised to that. The spread is that of the methods with dispersion. It isn't the whole error, since tunnelling, other paths, anharmonic motion and the other atoms' entropy are left out. None is given where a barrier is too low for the theory, or from a molecule that the method binds by under 3kT. They haven't been checked against measurements, and aren't rates of growth or etching.", "tables": [{"of": "From the gas over the saddle. It's for a free site and an ideal gas at 1 Torr, and holds while adsorbed molecules mostly desorb again. None is given where they would mostly fill the site.", "rates": [{"celsius": 25, "log10_per_second": {"r²SCAN+rVV10": -10.4, "CCSD(T) on a cluster": -17.6, "HSE06-D3(BJ)": -14.7, "rev-vdW-DF2": -9.3, "RPBE": -16.0, "ωB97M-V on a cluster": -15.1}, "spread_in_decades": 8.3}, {"celsius": 250, "log10_per_second": {"r²SCAN+rVV10": -4.7, "CCSD(T) on a cluster": -8.8, "HSE06-D3(BJ)": -7.1, "rev-vdW-DF2": -4.0, "RPBE": -7.8, "ωB97M-V on a cluster": -7.3}, "spread_in_decades": 4.8}, {"celsius": 600, "log10_per_second": {"r²SCAN+rVV10": -1.5, "CCSD(T) on a cluster": -3.9, "HSE06-D3(BJ)": -2.9, "rev-vdW-DF2": -1.1, "RPBE": -3.3, "ωB97M-V on a cluster": -3.1}, "spread_in_decades": 2.8}]}, {"of": "From the adsorbed complex over the saddle. The molecule can desorb instead, so this doesn't rank gases by how readily they react.", "rates": [{"celsius": 25, "log10_per_second": {"r²SCAN+rVV10": -7.1, "HSE06-D3(BJ)": -9.3, "rev-vdW-DF2": -4.4, "RPBE": null}, "spread_in_decades": 4.9}, {"celsius": 250, "log10_per_second": {"r²SCAN+rVV10": 1.4, "HSE06-D3(BJ)": 0.1, "rev-vdW-DF2": 2.9, "RPBE": null}, "spread_in_decades": 2.8}, {"celsius": 600, "log10_per_second": {"r²SCAN+rVV10": 5.9, "HSE06-D3(BJ)": 5.2, "rev-vdW-DF2": 6.8, "RPBE": null}, "spread_in_decades": 1.6}]}, {"of": "Backwards from the path's end over the saddle. The molecule can desorb instead, so this doesn't rank gases by how readily they react.", "rates": [{"celsius": 25, "log10_per_second": {"r²SCAN+rVV10": 2.9, "CCSD(T) on a cluster": -2.1, "HSE06-D3(BJ)": 1.6, "rev-vdW-DF2": 4.5, "RPBE": null, "ωB97M-V on a cluster": -0.4}, "spread_in_decades": 6.6}, {"celsius": 250, "log10_per_second": {"r²SCAN+rVV10": 6.8, "CCSD(T) on a cluster": 3.9, "HSE06-D3(BJ)": 6.1, "rev-vdW-DF2": 7.7, "RPBE": null, "ωB97M-V on a cluster": 4.9}, "spread_in_decades": 3.8}, {"celsius": 600, "log10_per_second": {"r²SCAN+rVV10": null, "CCSD(T) on a cluster": null, "HSE06-D3(BJ)": 8.4, "rev-vdW-DF2": null, "RPBE": null, "ωB97M-V on a cluster": null}}]}]}, "notes": ["A separate search over sites and conformers found no product of this equation alone that lies more than 0.05 eV below this path's.", "CCSD(T) on a cluster gave no energy for the adsorbed complex. That calculation wasn't run.", "ωB97M-V on a cluster gave no energy for the adsorbed complex. That calculation wasn't run."], "states": {"about": "All of these are r²SCAN+rVV10's, unless a key names another method. An atom's number is its place in the cell, and a bonded neighbour is any atom within about 1.3 times the sum of the covalent radii, which at a saddle can be a mere contact. Energies count from the surface before the step, with any arriving gas far away. An imaginary wavenumber is from DFT's curvature along a direction that the optimiser's model gave, so its size is roughly a lower limit. Stiff vibrations are the harmonic ones above 1300 cm⁻¹, of the atoms around the reacting bonds alone. A slab's gap and edges are those of the whole thin slab at its k-points, surface states and underside included, so they aren't the material's own. Those points omit Γ, so they can overstate even the slab's gap, and serve only to compare states. Where a molecule has no bound empty level, its LUMO is a state of its box. The dipole is the whole cell's, and is positive where its positive end is on top. Bader's charges are left out where their basins were doubtful, and on a slab with covalent bonds between like atoms, where their signs can mislead. Hirshfeld's are on another scale, and are usually several times smaller. ", "in_order": [{"state": "the surface before the step", "is": "a minimum", "lengths_Å": {"Ge49–Br73": 2.3}, "bonded_neighbours_Å": {"Ge49": "Br73 2.30, Ge41 2.45, Ge42 2.45, Ge52 2.52", "Br73": "Ge49 2.30"}, "hirshfeld_charges_e": {"Ge49": 0.09, "Br73": -0.09}, "gap_eV": {"r²SCAN+rVV10": 1.26, "HSE06-D3(BJ)": 1.63}, "band_edges_from_the_vacuum_eV": {"r²SCAN+rVV10": {"highest_filled": -6.04, "lowest_empty": -4.78}, "HSE06-D3(BJ)": {"highest_filled": -6.29, "lowest_empty": -4.66}}, "dipole_e_Å": -0.91}, {"state": "the arriving gas", "is": "a molecule of HF", "lengths_Å": {"F81–H82": 0.92}, "stiff_vibrations_per_cm": [4055], "bonded_neighbours_Å": {"F81": "H82 0.92", "H82": "F81 0.92"}, "hirshfeld_charges_e": {"F81": -0.22, "H82": 0.22}, "homo_lumo_gap_eV": {"r²SCAN+rVV10": 9.72, "HSE06-D3(BJ)": 10.73}}, {"state": "the adsorbed complex", "is": "a minimum off the path, the lowest that was found with the gas whole, which may lie at another site", "energy_eV": -0.41, "lengths_Å": {"F81–H82": 0.94, "H82–Br73": 2.28, "F81–Ge43": 2.89}, "stiff_vibrations_per_cm": [3551], "bonded_neighbours_Å": {"Ge43": "Ge51 2.45, Ge54 2.45, Ge35 2.46, Ge34 2.47", "Br73": "Ge49 2.35", "F81": "H82 0.94", "H82": "F81 0.94"}, "hirshfeld_charges_e": {"Ge43": 0.01, "Br73": -0.06, "F81": -0.17, "H82": 0.12}, "gap_eV": {"r²SCAN+rVV10": 1.29, "HSE06-D3(BJ)": 1.65}, "dipole_e_Å": -0.84}, {"state": "the path's start", "is": "a minimum", "energy_eV": -0.3, "lengths_Å": {"Ge49–F81": 2.9, "Br73–H82": 2.18, "F81–H82": 0.95, "Ge49–Br73": 2.36}}, {"state": "the saddle", "is": "a saddle", "energy_eV": 0.87, "lengths_Å": {"Ge49–F81": 1.96, "Br73–H82": 1.55, "F81–H82": 1.35, "Ge49–Br73": 2.84}, "angles_deg": {"H82–F81–Ge49": 92, "Br73–Ge49–F81": 67, "F81–H82–Br73": 143, "Ge49–Br73–H82": 58}, "imaginary_wavenumber_per_cm": 395, "stiff_vibrations_per_cm": [1494], "bonded_neighbours_Å": {"Ge49": "F81 1.96, Ge42 2.44, Ge41 2.44, Ge52 2.62, Br73 2.84", "Br73": "H82 1.55, Ge49 2.84", "F81": "Ge49 1.96", "H82": "Br73 1.55"}, "hirshfeld_charges_e": {"Ge49": 0.17, "Br73": -0.04, "F81": -0.19, "H82": 0.06}, "gap_eV": {"r²SCAN+rVV10": 1.16, "HSE06-D3(BJ)": 1.53}, "dipole_e_Å": -0.87}, {"state": "the path's end", "is": "a minimum", "energy_eV": 0.29, "lengths_Å": {"Ge49–F81": 1.76, "Br73–H82": 1.43, "F81–H82": 1.93, "Ge49–Br73": 4.96}, "stiff_vibrations_per_cm": [2557], "bonded_neighbours_Å": {"Ge49": "F81 1.76, Ge42 2.44, Ge41 2.44, Ge52 2.52", "Br73": "H82 1.43", "F81": "Ge49 1.76", "H82": "Br73 1.43"}, "hirshfeld_charges_e": {"Ge49": 0.19, "Br73": -0.12, "F81": -0.21, "H82": 0.05}, "gap_eV": {"r²SCAN+rVV10": 1.28, "HSE06-D3(BJ)": 1.65}, "dipole_e_Å": -1.18}, {"state": "the surface after the step", "is": "a minimum", "lengths_Å": {"Ge49–F81": 1.75}, "bonded_neighbours_Å": {"Ge49": "F81 1.75, Ge41 2.44, Ge42 2.45, Ge52 2.52", "F81": "Ge49 1.75"}, "hirshfeld_charges_e": {"Ge49": 0.19, "F81": -0.23}, "gap_eV": {"r²SCAN+rVV10": 1.28, "HSE06-D3(BJ)": 1.65}, "band_edges_from_the_vacuum_eV": {"r²SCAN+rVV10": {"highest_filled": -6.15, "lowest_empty": -4.87}, "HSE06-D3(BJ)": {"highest_filled": -6.4, "lowest_empty": -4.75}}, "dipole_e_Å": -0.97}, {"state": "the leaving gas", "is": "a molecule of HBr", "lengths_Å": {"Br73–H82": 1.42}, "stiff_vibrations_per_cm": [2647], "bonded_neighbours_Å": {"Br73": "H82 1.42", "H82": "Br73 1.42"}, "hirshfeld_charges_e": {"Br73": -0.09, "H82": 0.09}, "homo_lumo_gap_eV": {"r²SCAN+rVV10": 6.78, "HSE06-D3(BJ)": 7.31}}]}, "structures": {"about": "Positions in Å of the reacting groups and the atoms that hold them, with the vacuum along +z. The minima and saddles are r²SCAN+rVV10's. The slab is periodic in its plane, so two bonded atoms may be printed a cell apart.", "the path's start": "Ge41 4.32 4.17 14.03; Ge42 7.14 7.00 14.03; Ge49 6.25 5.06 15.24; Ge52 8.02 3.30 15.26; Br73 5.76 5.55 17.50; F81 4.21 7.11 15.44; H82 4.47 6.85 16.33", "the saddle": "Ge41 4.30 4.16 13.98; Ge42 7.15 7.01 13.98; Ge49 6.08 5.23 15.26; Ge52 7.94 3.38 15.31; Br73 6.13 5.20 18.10; F81 4.82 6.49 16.05; H82 5.19 6.13 17.30", "the path's end": "Ge41 4.29 4.17 14.02; Ge42 7.14 7.02 14.02; Ge49 6.19 5.13 15.23; Ge52 7.96 3.35 15.31; Br73 6.11 5.16 20.19; F81 5.74 5.57 16.88; H82 5.99 5.29 18.77"}, "run_times": ["search for the step's paths with the learned potential PET-MAD and D3(BJ) (82 atoms): 637 s on 16 vCPUs (AMD EPYC).", "starts for a second search with the learned potential PET-MAD and D3(BJ) (82 atoms): 132 s on 8 vCPUs (Intel Xeon).", "searches for saddles and their ends with a learned potential, and not DFT (82 atoms): 24 s on one shared H100.", "single points on a second search's paths with the learned potential PET-MAD and D3(BJ) (82 atoms): 54 s on 4 vCPUs (AMD EPYC).", "search for the lowest product with the learned potential PET-MAD and D3(BJ) (82 atoms): 106 s on 16 vCPUs (AMD EPYC).", "first guesses at the step's saddles with the learned potential PET-MAD and D3(BJ) (82 atoms): 222 s on 16 vCPUs (AMD EPYC).", "relaxations with a learned potential, and not DFT (80 atoms): 17 s on one shared H100.", "checks of the proposed structures with the learned potential PET-MAD and D3(BJ) (82 atoms): 21 s on 8 vCPUs (Intel Xeon).", "single points of a molecule or a capped cluster in HSE06-D3(BJ), ωB97M-V, r²SCAN+rVV10, in a triple-zeta basis, in PySCF, 6 runs (2 to 16 atoms): 9 to 197 s each on 8 vCPUs (AMD EPYC, Intel Xeon).", "CCSD(T) of a molecule or a capped cluster in a triple-zeta basis, with MP2 in a quadruple-zeta one, in PySCF, 4 runs (14 to 16 atoms): 542 to 1,864 s each on 16 vCPUs (AMD EPYC, Intel Xeon).", "CCSD(T) of a molecule or a capped cluster in a triple-zeta basis, with MP2 in a quadruple-zeta one, in PySCF, 2 runs (2 atoms): 9 to 10 s each on 8 vCPUs (AMD EPYC, Intel Xeon)."]}